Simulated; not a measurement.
{"formula": "K2MgCdSb2", "space_group": "P-4m2", "property": "band gap", "method": {"name": "HSE06, without phonons or spin–orbit coupling, but for the values that name the coupling", "program": "dft", "known_error": "In our tests on 150 semiconductors to which it gave 1 to 4 eV, HSE06 missed the measured gap by 0.3 eV on average, and was up to about 1 eV too narrow in ionic ones."}, "notes": ["The change that spin–orbit coupling makes to the gap is from HSE06 made self-consistent with it.", "In our tests on 16 gaps under 4 eV, HSE06 with the coupling was 0.2 eV narrower than measured on average, and it can be 1 eV narrower in an ionic crystal."], "structure": {"cell": {"a": 4.774, "c": 8.237}, "sites": [["K", "2g", 0, 0.5, 0.3488], ["Mg", "1a", 0, 0, 0], ["Cd", "1b", 0.5, 0.5, 0], ["Sb", "2g", 0, 0.5, 0.7926]], "relaxed_in": "r²SCAN+rVV10", "starting_structure": "a calculated one from the Open Quantum Materials Database"}, "values": {"band_gap_eV": 1.08, "gap_type": "direct", "valence_top_at": "Γ", "conduction_bottom_at": "Γ", "least_direct_gap_eV": 1.08, "band_gap_with_spin_orbit_eV": 0.86, "least_direct_gap_with_spin_orbit_eV": 0.86}, "ground_state": {"method": "r²SCAN+rVV10", "program": "dft", "energy_above_hull_meV_per_atom": 0, "band_gap_eV": 0.84, "band_gap_with_spin_orbit_eV": 0.65, "magnetic_order": "none"}, "run_times": {"this_property": ["HSE06 single point (6 atoms, 72 k-points): 8 s on 16 vCPUs (Intel Xeon).", "HSE06 single point with band energies (6 atoms, 18 k-points, bands at 1 k-point): 4 s on 16 vCPUs (AMD EPYC).", "HSE06+SOC single point with band energies (6 atoms, 18 k-points, bands at 1 k-point): 12 s on 16 vCPUs (AMD EPYC).", "Together these used 6.4 vCPU-minutes."]}}